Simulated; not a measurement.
{"formula": "Na2YF6", "space_group": "P-62m", "property": "magnetic ground state among collinear orders", "method": {"name": "r²SCAN", "program": "dft", "known_error": "On oxides and halides that come out as metals without a U in our tests, it told rightly whether a magnet has a net moment or is an antiferromagnet in 25 of 44, and gave moments to 32 of 38 that have no magnetic order. Its competing phases and elements may have used any of our builds. Put on one zero, their energies agreed within 0.13 meV per atom in nine of ten, but about one magnetic run in fifty ended in another state."}, "notes": ["The moments are spins alone, and a site's is that within a sphere whose radius is about 0.4 of its atom's shortest bond.", "A label such as F1 counts that element's sites, in the structure's order.", "r²SCAN can give a metal moments that are too large, or that the real one lacks, and can choose the wrong order."], "caution": "Some of these results are doubtful; see the notes after them.", "values": {"magnetic_order": "ferromagnetic", "kind_of_order_is_decided_in_this_method": false, "net_moment_μB_per_formula_unit": 1.0, "magnetisation_T": 0.11, "site_moments_μB": {"F1": 0.13, "F2": 0.21}, "spin_polarisation_at_fermi_level_percent": -100, "whole_band_gap_of_the_insulating_spin_eV": 8.98, "list_of_orders": [{"order": "parallel spins", "energy_meV_per_magnetic_atom": 0}, {"order": "spins opposed in 2/3 of the F2–F2 pairs at 3.24 Å, none at 3.53 Å and none at 3.91 Å", "energy_meV_per_magnetic_atom": 1.2}, {"order": "spins opposed in none of the F2–F2 pairs at 3.24 Å, half at 3.53 Å and none at 3.91 Å", "energy_meV_per_magnetic_atom": 6.2}, {"order": "spins opposed in 2/3 of the F2–F2 pairs at 3.24 Å, none at 3.53 Å and 2/3 at 3.91 Å", "energy_meV_per_magnetic_atom": 10.5}]}, "structure": {"cell": {"a": 5.972, "c": 3.531}, "sites": [["Na", "2c", "1/3", "2/3", 0], ["Y", "1b", 0, 0, 0.5], ["F", "3f", 0.2508, 0, 0], ["F", "3g", 0.6223, 0, 0.5]], "relaxed_in": "r²SCAN", "starting_structure": "a calculated one from the Alexandria database"}, "ground_state": {"method": "r²SCAN", "program": "dft", "energy_above_hull_meV_per_atom": 70}, "notes_on_the_results": {"notes": ["By their coarse meshes of k-points, the list's energies can be several meV off.", "The polarisation is averaged over about 0.1 eV, and is negative since it favours the minority spin.", "The magnetic order is undecided, since the lowest states are too close to rank with confidence. One of them has opposed spins and no net moment, and the values are for another.", "This is the lowest state found from eight collinear starts. The list's distances and energies, per F, are from rougher runs with fewer k-points, on the structure relaxed from parallel spins. With the full k-points, and relaxed only where that promised a gain, the best other state lies 1.1 meV per F higher. The list leaves out further states, from +10.7 up.", "It is a half-metal, with its gap in the majority spin. The crystal's carriers and moments are those of holes in its anions' p bands. A functional without exact exchange spreads such holes too far, and so can a hybrid on the same symmetric structure. A real crystal would probably trap them, on single anions or in bonds between two, and not be a magnetic metal."]}}